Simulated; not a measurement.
{"formula": "WAlGe", "space_group": "Fdd2", "property": "optical response and colour of a metal", "method": {"name": "r²SCAN", "program": "dft", "known_error": "In our tests on 21 metals, its reflectance near 633 nm missed the measured one by 4 percentage points in the median, but by 19 to 28 in copper, TiN and AuAl₂, and in an earlier test by 38 in VN."}, "notes": ["The spectrum is that of independent particles, without local fields or spin–orbit coupling. The free electrons' damping isn't calculated, but taken as 0.1 eV. The transitions between bands are smeared by 0.1 eV, and their lifetimes, which would smooth peaks and dips, are left out.", "A reflectance is a flat surface's at normal incidence, and the colour is that of its mirror reflection in daylight. They and ε are means over polarisations. The film is free-standing and has that mean ε, and the sunlight is AM1.5G. The sphere is far smaller than the wavelength, and a value for a range is a mean over photon energy.", "The lowest plasmon is taken as the first energy at which ε₁ rises through zero with an ε₂ under 2, or under 5 if that zero is sharp. The strongest peak of energy loss can lie far higher. Over 8 eV ε₁ often grazes zero, so the plasmon can be many eV wide, and another zero could have counted. Its energy hasn't been tested against measurement."], "caution": "The crystal's structure or ground state is in some doubt; see the notes after the results.", "structure": {"cell": {"a": 4.827, "b": 8.836, "c": 8.391}, "sites": [["W", "8a", 0, 0, 0], ["Al", "8a", 0, 0, 0.3381], ["Ge", "8a", 0, 0, 0.6617]], "relaxed_in": "r²SCAN", "starting_structure": "a calculated one from the Alexandria database"}, "values": {"unscreened_plasma_energy_of_free_electrons_eV": 3.55, "least_unscreened_plasma_energy_over_polarisations_eV": 3.39, "polarisation_of_plasmon_and_onset": "none, as they are those of the mean ε", "lowest_plasmon_eV": 20.61, "interband_onset_eV": null, "reflectance_percent": {"450 nm": 46, "550 nm": 46, "633 nm": 49, "650 nm": 49}, "permittivity_at_633_nm": {"ε1": 17, "ε2": 20}, "interband_ε2": {"0.5 eV": 4.9, "0.75 eV": 4.0, "1 eV": 4.2, "1.25 eV": 6.1, "1.5 eV": 9.3, "2 eV": 20, "3 eV": 15, "5 eV": 20}, "colour_CIELAB": {"L*": 74, "a*": 2, "b*": 1, "C*": 2}, "sunlight_absorbed_by_an_opaque_piece_percent": 55, "daylight_through_a_10_nm_film_percent": 23, "width_of_hyperbolic_range_eV": 0.0, "absorption_of_a_small_sphere_in_water_um2_per_um3": {"400 to 700 nm": 7.9, "700 to 1350 nm": 2.3}, "mean_interband_ε2_from_800_to_2500_nm": 5.5}, "ground_state": {"method": "r²SCAN", "program": "dft", "energy_above_hull_meV_per_atom": 40, "magnetic_order": "none"}, "notes_on_the_results": {"notes": ["The free electrons' plasma energy is 3.55 eV (3.6 along a, 3.6 along b and 3.4 along c). The mean ε₁ first rises through zero at 0.75 eV, but with an ε₂ of 6.9 that is too damped to count as a plasmon. The lowest zero that is sharp, or has little loss, is the plasmon at 20.61 eV.", "Up to 8 eV, the mean ε₂ of the transitions between bands has local peaks of 20 at 2.0 eV and 21 at 4.7 eV. It is already over 1 at 0.3 eV, the lowest energy that is looked at, so no onset is given. A clear window, in which it stays under 1 just above the plasmon, is looked for only where the plasmon lies under 5 eV.", "At 633 nm, depending on the polarisation, it reflects 54% along a, 48% along b and 45% along c, a contrast of 8 points by the unrounded values.", "Between 0.5 and 5 eV, a small sphere of it in water absorbs with its most prominent peak at 0.70 eV, where its cross-section for each volume is 9.3 μm² per μm³ and ε is −1.2 + 5.5i for the polarisation that absorbs most. By 5 eV that cross-section has risen further, to 22. The sphere's plasmon needs ε₁ near −3.5 and a small ε₂.", "From 5.40 eV to 5.88 eV, ε₁ is negative for one polarisation and positive for another, and that is the widest of several such stretches. But to count as hyperbolic it has to be larger in size than ε₂ in both, and no such range is 0.05 eV wide. Within that stretch it comes nearest at 5.57 eV, where ε is 0.95 + 20i along a, −1.2 + 20i along b and 1.3 + 20i along c.", "The remaining notes are on the crystal's structure and ground state.", "Another structure of this formula, one built by analogy with a form of MoAlGe, in space group P3_212, lies 20 meV per atom below the crystal."]}, "run_times": {"this_property": ["r²SCAN single point with independent-particle optics (6 atoms, 9×9×9 k-mesh, 38 empty bands, k·p interpolation between the k-points): 6.7 min on 4 vCPUs (AMD EPYC)."]}}